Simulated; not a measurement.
{"formula": "Li2CdCl4", "space_group": "Imma", "property": "electric field gradients and quadrupole couplings", "method": {"name": "r²SCAN", "program": "dft", "known_error": "In our tests on 74 crystals, 83 quadrupole couplings of various elements lay typically 10% from the measured ones, and within 25% four times in five, though small ones can be far off."}, "notes": ["The gradients are for atoms at rest. Vzz is the tensor's principal value of largest size. A coupling is the size of eQVzz/h, for the isotope's tabulated quadrupole moment Q (Stone, IAEA, INDC(NDS)-0833, 2021). A site's number counts its element's sites in the structure's order.", "The remaining notes are on the crystal's structure and ground state.", "The gap of a halide in r²SCAN is typically 25 to 35% too narrow, by our tests."], "caution": "The crystal's structure or ground state is in some doubt; see the notes after the results.", "values": {"sites": {"Li1": {"Vzz_1e21_V_per_m2": 0.036, "asymmetry": 0.19, "isotope": "7Li", "quadrupole_coupling_size_MHz": 0.034, "highest_NQR_line_MHz": 0.017}, "Li2": {"Vzz_1e21_V_per_m2": -0.043, "asymmetry": 0.61, "isotope": "7Li", "quadrupole_coupling_size_MHz": 0.042, "highest_NQR_line_MHz": 0.022}, "Cd": {"Vzz_1e21_V_per_m2": -4.06, "asymmetry": 0.12}, "Cl1": {"Vzz_1e21_V_per_m2": 5.75, "asymmetry": 0.58, "Vzz_axis": "towards a neighbouring Cd", "isotope": "35Cl", "quadrupole_coupling_size_MHz": 11.4, "highest_NQR_line_MHz": 5.99}, "Cl2": {"Vzz_1e21_V_per_m2": -4.78, "asymmetry": 0.13, "Vzz_axis": "towards a neighbouring Li", "isotope": "35Cl", "quadrupole_coupling_size_MHz": 9.45, "highest_NQR_line_MHz": 4.74}}}, "structure": {"cell": {"a": 7.448, "b": 7.665, "c": 10.566}, "sites": [["Li", "4c", 0.25, 0.25, 0.25], ["Li", "4e", 0, 0.25, 0.6407], ["Cd", "4a", 0, 0, 0], ["Cl", "8h", 0, 0.0173, 0.2448], ["Cl", "8i", 0.2467, 0.25, 0.0036]], "relaxed_in": "r²SCAN", "starting_structure": "a calculated one from the Materials Project"}, "ground_state": {"method": "r²SCAN", "program": "dft", "energy_above_hull_meV_per_atom": 0, "magnetic_order": "none"}, "notes_on_the_results": {"notes": ["By Löwdin's projections, Cl1's p orbital along the axis of Vzz holds 1.86 electrons, and the two across it 1.94 each on average; Cl2's p orbital along the axis of Vzz holds 1.94 electrons, and the two across it 1.89 each on average. These counts move charge from anions to cations, so they compare only between sites with like neighbours, and to about 0.03 electron. In our tests an imbalance of under 0.2 electron followed the gradient poorly.", "The remaining notes are on the crystal's structure and ground state.", "Learned potentials relaxed some other structures of this formula and put them higher, and DFT didn't calculate them, so one may still be lower."]}, "run_times": {"this_property": ["r²SCAN single point with electric field gradients (14 atoms, 5×5×5 k-mesh): 15 s on 4 vCPUs (Intel Xeon).", "r²SCAN single point (14 atoms, 5×5×5 k-mesh): 19 s on 4 vCPUs (Intel Xeon).", "Together these used 2.3 vCPU-minutes."]}}